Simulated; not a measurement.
{"material": "amorphous SiO₂/largely crystalline HfO₂ with an oxide layer of 75% Sm and 25% Al", "family": "dipole layers between amorphous silica and largely crystalline hafnia", "design": {"dopant": "Sm", "codopant": "Al", "share": 25}, "added_cations_1e14_per_cm2": {"Al": 1.81, "Sm": 5.44}, "method": "Learned potentials made this structure. NEP89 quenched the two films, and PET-MAD relaxed them, and then, with every mass set to 25 u, melted the middle of the stack at 5000 K, held it at 3200 K for 4.5 ps, cooled it to 1400 K in 9 ps and then to 100 K, and relaxed it. r²SCAN in our DFT code at 500 eV (PAW, Γ point, dipole correction) then relaxed it for up to 12 steps, towards 0.12 eV/Å. Atoms tagged 0 stayed where the potentials put them, and those tagged 2 moved as one body. The undoped stacks' and crystalline oxides' values were calculated beforehand in our DFT code, with the same PAW files. A threshold shift is the vacuum step of a blank, which is the same stack with a layer of HfO₂, less this stack's. The learned potential is poor for open 4f shells, so it melted Y in place of Sm, and only the DFT relaxation tells the two apart. There Sm is trivalent, with its 4f electrons held in the core, so their levels are left out of the gap.", "check_against_measurements": "This method missed its check: for six elements, differences between mean shifts were 0.32 V off, where 0.25 was allowed and predicting no change gives 0.44. That supports a large change's direction, and not its size. The other quantities are unchecked. Measured with Al alone, in other stacks: +40 mV for each 10¹⁴/cm² (Suarez-Segovia et al., IEEE Electron Device Letters), and +0.12 V for 0.56 nm of its oxide (Zheng et al., IEEE Transactions on Electron Devices, 2022). No measured shift was compared for Sm.", "limits": "There is no silicon channel, gate metal or fixed charge, and the layer was put at the interface by hand. The potentials have no explicit long-range electrostatics. PET-MAD's energies favour large dipoles more than r²SCAN's do, so it probably exaggerates differences between layers. The slab's free faces can set its gap. The melt's height is fixed by an assumed volume for each oxide, which the added thickness mostly repeats.", "note": "This is one small glass. Its step scatters from glass to glass by 0.6 to 1.2 V, depending on the layer, so only the mean of many is a prediction. A state's shares are as our DFT code divides it among the atoms, and another division would give other shares.", "caution": "Some of these results are doubtful; see the notes after them.", "zero_of_the_shifts": "The blank only adds HfO₂ to HfO₂, which should shift nothing, yet its vacuum step lies 0.26 ± 0.05 V from that of the stack with no layer, for an unknown cause. So the zero of these shifts is unsure by about that much, and those from the blank were mostly more negative than the measured ones.", "threshold_shift_of_all_cells_V": {"mean": -0.41, "standard_error": 0.08, "cells": 128, "mean_from_the_stack_with_no_layer": -0.145}, "r2SCAN": {"vacuum_step_hafnia_less_silica_eV": -2.052, "slab_gap_eV": 3.31, "highest_filled_state_shares": {"Si": 0.01, "O": 0.95, "Hf": 0.01, "Sm": 0.01, "Al": 0.01}, "lowest_empty_state_shares": {"Si": 0.0, "O": 0.39, "Hf": 0.61, "Sm": 0.0, "Al": 0.0}, "threshold_shift_V": 0.785, "largest_force_left_eV_per_angstrom": 0.161, "dopants": {"Al": {"effective_coordination_number": 3.92, "oxygen_bond_angstrom": 1.761, "share_of_its_oxygens_on_Si": 0.25, "share_of_its_oxygens_on_Hf": 0.5}, "Sm": {"effective_coordination_number": 5.53, "oxygen_bond_angstrom": 2.339, "share_of_its_oxygens_on_Si": 0.38, "share_of_its_oxygens_on_Hf": 0.58}}, "Si_O_Si_bridges": 44, "oxygens_on_one_Si": 9, "O_O_bonds": 0}, "structure_from_the_learned_potentials": {"cell_angstrom": [10.5, 10.5, 29.0], "elements": "Si O Si O O O O O O Si O O Si O O O Si O O O Si O O O Si O O O O O Si O Si Si Si Si Si Si O O O O O Si Si O O O Si O O Si O Si Si O O Si O Si O O O O Si O O O O O Si O O O O Hf O O O O Hf O O Hf O Hf Hf O O O O O Hf O Hf O Hf O Hf Hf Hf O Hf O Hf O Hf O Hf O O Hf O O Hf O Hf O O O O O O Hf Hf Hf Hf O O O O Hf O O O O O O O O O Hf O O O O O Sm O O O O O Sm Sm Al O Sm Sm O O Sm O Al", "tags": "11010110011110111000000011111010111100011100100100101001100110111001000112222112122212121111211211121212221122211211221112111221122222221111221211111111111111111111", "positions_angstrom": [[6.596, 7.914, 13.514], [6.063, 6.999, 14.726], [9.562, 9.841, 6.51], [10.337, 7.493, 11.651], [8.583, 8.67, 5.902], [9.967, 5.402, 12.801], [1.906, 1.524, 12.198], [3.155, 3.699, 8.066], [9.185, 4.072, 5.806], [3.506, 4.713, 11.31], [2.9, 0.696, 9.819], [0.021, 9.992, 11.982], [7.996, 8.282, 9.61], [2.905, 9.26, 7.798], [4.138, 8.911, 10.135], [6.232, 3.659, 10.159], [2.865, 9.607, 9.42], [1.441, 1.63, 7.501], [7.373, 2.01, 5.985], [2.531, 6.176, 7.515], [7.741, 3.559, 6.436], [5.068, 5.57, 7.795], [2.299, 7.861, 5.575], [6.284, 1.317, 8.256], [2.415, 1.957, 10.76], [1.344, 2.784, 9.798], [9.482, 8.98, 9.586], [3.544, 3.115, 11.021], [5.441, 0.148, 11.657], [8.574, 0.166, 7.527], [6.98, 0.248, 11.145], [7.752, 3.458, 8.092], [4.633, 9.185, 11.687], [6.936, 2.536, 9.208], [6.343, 4.189, 11.729], [9.458, 0.34, 12.971], [7.122, 0.737, 7.0], [2.515, 6.272, 5.898], [0.587, 4.054, 7.521], [3.329, 9.197, 12.627], [6.548, 3.069, 12.878], [3.404, 5.545, 9.917], [2.121, 0.061, 5.597], [1.067, 1.28, 5.932], [8.837, 6.49, 11.948], [4.037, 5.784, 5.421], [10.129, 0.573, 5.598], [1.519, 8.956, 10.096], [3.575, 5.255, 8.35], [0.416, 9.106, 7.022], [7.739, 5.067, 12.012], [7.108, 8.424, 6.601], [8.103, 7.429, 13.074], [5.492, 5.781, 6.235], [1.964, 9.177, 6.472], [7.067, 9.42, 10.235], [5.63, 7.987, 12.191], [1.657, 3.068, 8.237], [7.347, 8.009, 8.161], [1.05, 5.477, 13.334], [8.188, 6.918, 10.454], [6.373, 9.893, 6.442], [2.223, 5.165, 12.222], [1.135, 4.236, 14.423], [0.065, 8.834, 10.757], [0.985, 2.749, 5.223], [1.237, 5.369, 5.35], [7.563, 1.56, 10.361], [6.233, 7.219, 5.969], [6.572, 4.59, 5.909], [0.334, 4.105, 5.92], [1.442, 6.787, 14.213], [7.821, 1.88, 15.647], [2.429, 8.115, 21.956], [0.666, 3.182, 23.772], [4.178, 7.001, 22.243], [5.923, 5.595, 21.758], [9.603, 3.959, 18.494], [4.155, 1.011, 20.099], [7.682, 0.375, 23.708], [6.023, 0.354, 19.621], [4.174, 3.186, 23.77], [0.672, 0.373, 23.714], [4.172, 1.75, 22.245], [1.801, 4.128, 18.14], [0.678, 6.999, 22.25], [9.238, 5.59, 19.637], [7.67, 3.184, 23.768], [7.726, 1.531, 20.194], [7.344, 9.595, 16.696], [5.589, 9.086, 18.832], [9.738, 10.143, 14.442], [9.42, 4.334, 23.345], [3.056, 2.488, 15.732], [5.93, 5.357, 19.515], [2.416, 0.338, 21.76], [9.502, 0.079, 19.655], [9.242, 6.896, 18.085], [7.758, 2.892, 18.649], [2.42, 4.333, 23.345], [0.581, 2.524, 18.002], [5.922, 2.866, 21.95], [2.317, 0.214, 19.675], [4.17, 5.625, 23.711], [0.668, 1.748, 22.243], [4.184, 8.434, 23.772], [7.67, 8.255, 18.224], [0.151, 1.883, 16.171], [5.923, 4.335, 23.339], [7.677, 8.434, 23.769], [5.928, 8.118, 21.948], [4.25, 7.919, 17.928], [0.664, 1.576, 19.994], [9.421, 5.594, 21.764], [2.66, 5.395, 19.555], [2.623, 6.572, 17.775], [9.431, 9.586, 23.341], [9.431, 8.116, 21.956], [0.687, 6.419, 19.975], [2.232, 1.273, 17.976], [6.093, 6.793, 17.596], [0.682, 8.431, 23.777], [6.217, 1.613, 18.104], [3.264, 0.487, 16.348], [9.015, 0.466, 16.186], [7.673, 1.75, 22.239], [5.931, 9.583, 23.34], [9.63, 9.456, 17.792], [4.248, 4.281, 19.694], [5.925, 0.342, 21.758], [7.669, 5.627, 23.717], [7.678, 7.001, 22.244], [4.174, 0.375, 23.713], [2.419, 2.862, 21.96], [9.426, 0.341, 21.753], [2.414, 5.59, 21.762], [2.728, 9.261, 18.302], [7.819, 9.53, 19.76], [4.198, 6.839, 19.908], [7.553, 6.819, 20.007], [0.672, 5.623, 23.722], [2.429, 9.584, 23.345], [0.671, 9.437, 19.94], [9.42, 2.868, 21.951], [9.216, 1.427, 18.144], [4.645, 4.896, 15.974], [9.783, 1.907, 13.218], [8.401, 3.659, 13.793], [6.435, 4.201, 17.895], [5.106, 0.834, 15.652], [6.577, 9.4, 14.12], [4.957, 5.028, 11.978], [2.001, 10.426, 15.019], [2.598, 4.712, 16.091], [1.378, 2.025, 14.181], [5.912, 9.772, 15.627], [4.395, 9.025, 16.273], [0.736, 7.986, 18.311], [5.802, 2.88, 16.009], [8.015, 0.113, 12.368], [7.287, 4.563, 15.401], [1.516, 8.872, 13.53], [7.616, 4.282, 20.11], [6.162, 5.794, 15.938]]}, "structure_after_r2SCAN": {"cell_angstrom": [10.5, 10.5, 29.0], "elements": "Si O Si O O O O O O Si O O Si O O O Si O O O Si O O O Si O O O O O Si O Si Si Si Si Si Si O O O O O Si Si O O O Si O O Si O Si Si O O Si O Si O O O O Si O O O O O Si O O O O Hf O O O O Hf O O Hf O Hf Hf O O O O O Hf O Hf O Hf O Hf Hf Hf O Hf O Hf O Hf O Hf O O Hf O O Hf O Hf O O O O O O Hf Hf Hf Hf O O O O Hf O O O O O O O O O Hf O O O O O Sm O O O O O Sm Sm Al O Sm Sm O O Sm O Al", "tags": "11010110011110111000000011111010111100011100100100101001100110111001000112222112122212121111211211121212221122211211221112111221122222221111221211111111111111111111", "positions_angstrom": [[6.811, 7.866, 13.256], [6.403, 7.021, 14.545], [9.562, 9.841, 6.51], [10.501, 7.608, 11.488], [8.583, 8.67, 5.902], [10.159, 5.485, 12.518], [2.083, 1.064, 12.003], [3.155, 3.699, 8.066], [9.185, 4.072, 5.806], [3.614, 4.66, 11.306], [3.17, 0.732, 9.637], [-0.131, 10.156, 11.528], [8.228, 8.201, 9.482], [2.905, 9.26, 7.798], [4.329, 8.858, 9.977], [6.299, 3.532, 10.247], [3.052, 9.628, 9.365], [1.441, 1.63, 7.501], [7.373, 2.01, 5.985], [2.531, 6.176, 7.515], [7.741, 3.559, 6.436], [5.068, 5.57, 7.795], [2.299, 7.861, 5.575], [6.284, 1.317, 8.256], [2.544, 1.826, 10.676], [1.43, 2.706, 9.809], [9.749, 8.754, 9.212], [3.55, 3.037, 11.168], [5.667, 0.087, 11.371], [8.574, 0.166, 7.527], [7.243, 0.271, 11.084], [7.752, 3.458, 8.092], [4.931, 9.096, 11.494], [7.0, 2.504, 9.193], [6.471, 4.212, 11.749], [9.631, 0.579, 12.672], [7.122, 0.737, 7.0], [2.515, 6.272, 5.898], [0.587, 4.054, 7.521], [3.741, 9.13, 12.55], [6.644, 3.214, 13.02], [3.446, 5.488, 9.928], [2.121, 0.061, 5.597], [1.067, 1.28, 5.932], [9.039, 6.523, 11.748], [4.037, 5.784, 5.421], [10.129, 0.573, 5.598], [1.74, 9.065, 10.19], [3.575, 5.255, 8.35], [0.416, 9.106, 7.022], [7.86, 5.09, 11.921], [7.108, 8.424, 6.601], [8.347, 7.477, 12.861], [5.492, 5.781, 6.235], [1.964, 9.177, 6.472], [7.633, 9.359, 10.411], [5.898, 7.832, 11.885], [1.657, 3.068, 8.237], [7.347, 8.009, 8.161], [1.15, 5.61, 13.213], [8.429, 6.791, 10.238], [6.373, 9.893, 6.442], [2.377, 5.126, 12.25], [1.043, 4.402, 14.328], [0.17, 8.89, 10.513], [0.985, 2.749, 5.223], [1.237, 5.369, 5.35], [7.812, 1.515, 10.187], [6.233, 7.219, 5.969], [6.572, 4.59, 5.909], [0.334, 4.105, 5.92], [1.587, 6.942, 14.009], [8.056, 1.989, 15.236], [2.624, 8.377, 21.587], [0.861, 3.444, 23.402], [4.373, 7.263, 21.874], [6.119, 5.857, 21.388], [9.773, 4.213, 18.09], [4.36, 1.291, 19.728], [7.878, 0.637, 23.339], [6.235, 0.629, 19.248], [4.369, 3.448, 23.4], [0.868, 0.635, 23.345], [4.367, 2.012, 21.876], [1.984, 4.359, 17.863], [0.873, 7.26, 21.88], [9.424, 5.823, 19.26], [7.865, 3.446, 23.398], [7.916, 1.838, 19.8], [7.55, 9.716, 16.271], [5.824, 9.348, 18.465], [10.059, 10.381, 14.107], [9.616, 4.596, 22.975], [3.374, 2.653, 15.399], [6.11, 5.6, 19.201], [2.612, 0.6, 21.39], [9.692, 0.36, 19.288], [9.404, 7.121, 17.723], [7.887, 3.174, 18.171], [2.615, 4.595, 22.976], [0.74, 2.775, 17.639], [6.117, 3.128, 21.58], [2.52, 0.52, 19.296], [4.366, 5.887, 23.342], [0.863, 2.01, 21.873], [4.38, 8.696, 23.402], [7.863, 8.51, 17.893], [0.346, 2.075, 15.817], [6.118, 4.597, 22.97], [7.873, 8.696, 23.4], [6.124, 8.38, 21.579], [4.493, 8.131, 17.631], [0.841, 1.865, 19.636], [9.616, 5.856, 21.395], [2.843, 5.63, 19.24], [2.874, 6.796, 17.446], [9.626, 9.848, 22.971], [9.627, 8.378, 21.587], [0.874, 6.67, 19.617], [2.386, 1.532, 17.598], [6.297, 6.996, 17.359], [0.878, 8.693, 23.408], [6.438, 1.785, 17.685], [3.522, 0.565, 16.103], [9.233, 0.632, 15.85], [7.869, 2.012, 21.869], [6.126, 9.845, 22.97], [9.776, 9.708, 17.457], [4.421, 4.543, 19.445], [6.121, 0.603, 21.388], [7.864, 5.889, 23.347], [7.873, 7.263, 21.875], [4.37, 0.637, 23.344], [2.614, 3.124, 21.59], [9.622, 0.603, 21.384], [2.61, 5.852, 21.392], [3.038, 9.591, 17.918], [8.021, 9.806, 19.418], [4.376, 7.109, 19.6], [7.767, 7.078, 19.682], [0.867, 5.885, 23.352], [2.625, 9.846, 22.976], [0.891, 9.728, 19.53], [9.615, 3.13, 21.582], [9.389, 1.676, 17.758], [4.902, 5.084, 15.573], [10.102, 2.114, 12.802], [8.81, 3.815, 13.73], [6.468, 4.452, 17.593], [5.288, 0.855, 15.243], [6.682, 9.393, 13.701], [5.052, 5.004, 11.955], [2.229, 10.529, 14.827], [2.817, 4.999, 15.778], [1.672, 2.164, 13.903], [6.104, 9.817, 15.222], [4.615, 9.078, 15.912], [0.948, 8.224, 17.868], [5.906, 2.992, 15.264], [8.059, 0.529, 12.446], [7.702, 4.711, 15.404], [1.72, 9.102, 13.098], [7.812, 4.528, 19.703], [6.461, 5.871, 15.834]]}, "notes_on_the_results": {"known_limit": "Where our DFT code holds a lanthanide's 4f shell in the core, it uses pslibrary's PAW files with an added f projector. That projector was set by agreement with VASP, so a repeat in VASP isn't wholly independent. "}, "run_times": ["melt and quench of 2 cells with the learned potential PET-MAD, 64 runs (164 atoms): 2,030 to 4,439 s each on 4 vCPUs (AMD EPYC, Intel Xeon).", "r²SCAN relaxation in our DFT code, 128 runs (164 atoms): 111 to 1,265 s each on 16 vCPUs (AMD EPYC, Intel Xeon).", "HSE06 single point in our DFT code, 4 runs (164 atoms): 467 to 897 s each on 16 vCPUs (AMD EPYC, Intel Xeon)."]}